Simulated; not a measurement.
{"formula": "HfZrIrPd", "space_group": "F-43m", "property": "Mössbauer parameters", "of": {"nucleus": "193Ir"}, "method": {"name": "r²SCAN", "program": "dft", "known_error": "In our tests its isomer shifts missed 7 measured ones by 0.12 mm/s on average, of a range of 2.5, but none was in an alloy."}, "notes": ["The parameters are for atoms at rest. They are calculated with harder PAW data than usual. Velocities are for the γ ray of 73 keV.", "The isomer shift is against Ir metal, from the density at the nucleus by a straight line that is fitted to the measured shifts of 7 sites. So few sites make the known error itself unsure, and five of them are complex ions, which we calculated in salts of our own choice.", "The values leave out spin–orbit coupling."], "values": {"sites": {"Ir": {"isomer_shift_mm_per_s": 2.11, "quadrupole_splitting_mm_per_s": 0}}}, "structure": {"cell": {"a": 6.595}, "sites": [["Hf", "4a", 0, 0, 0], ["Zr", "4b", 0.5, 0.5, 0.5], ["Ir", "4c", 0.25, 0.25, 0.25], ["Pd", "4d", 0.75, 0.75, 0.75]], "relaxed_in": "r²SCAN", "starting_structure": "a calculated one from the Alexandria database"}, "ground_state": {"method": "r²SCAN", "program": "dft", "energy_above_hull_meV_per_atom": 71, "magnetic_order": "none"}, "notes_on_the_results": {"notes": ["By Löwdin's projections, Ir's d orbitals hold 7.98 electrons. These counts move charge from anions to cations, so they compare only between sites with like neighbours, and to about 0.03 electron."]}, "run_times": {"this_property": ["r²SCAN single point with electric field gradients, 2 runs (4 atoms, 800 eV cutoff): 48 s (18×18×18 k-mesh) and 93 s (24×24×24 k-mesh) on 4 vCPUs (AMD EPYC).", "r²SCAN single point (4 atoms, 14×14×14 k-mesh): 13 s on 4 vCPUs (AMD EPYC).", "Together these used 10 vCPU-minutes."]}}